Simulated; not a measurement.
{"formula": "MgCdO2", "space_group": "R-3m", "property": "point defect", "of": {"defect": "O vacancy"}, "method": {"name": "HSE06 supercell at one k-point, with the atoms held where r²SCAN left them after a search in PBEsol, and corrected for its size", "program": "VASP 6.6.1, with our DFT code for the band gap and the permittivities, and pydefect 0.10.1 for the correction", "known_error": "Seven anion vacancies' levels were 0.5 eV from measured ones on average."}, "notes": ["Charges from +2 to 0 were calculated, in a supercell of 72 atoms whose images lie 9.5 Å apart. There, at one mean-value k-point, away from Γ, VASP relaxed six defect structures with PBEsol, and then, with r²SCAN, the best at each charge that the defect held. A relaxation stops, often at its first step in the second functional, once it is predicted to gain under 4 meV more in the first or 8 meV in the second, and that gain is counted. One that runs out of steps may have up to 50 meV left. The size correction (after Kumagai and Oba) uses a static permittivity of 13.5 to 14.9 by axis.", "The remaining notes are on the crystal's structure and ground state.", "The gap of an oxide of Zn, Cd, In or tetravalent Sn in r²SCAN is often half the real one."], "caution": "Some of these results are doubtful; see the notes after them.", "values": {"host_band_gap_eV": 2.93, "stable_charges": [2, 1, 0], "further_charges_may_be_stable": true, "transition_levels": [{"charges": "+2/+1", "above_valence_band_eV": 2.02, "below_conduction_band_eV": 0.92}, {"charges": "+1/0", "above_valence_band_eV": 2.21, "below_conduction_band_eV": 0.72}]}, "structure": {"cell": {"a": 3.139, "c": 15.717}, "sites": [["Mg", "3a", 0, 0, 0], ["Cd", "3b", 0, 0, 0.5], ["O", "6c", 0, 0, 0.2604]], "relaxed_in": "r²SCAN", "starting_structure": "a calculated one from the Open Quantum Materials Database"}, "ground_state": {"method": "r²SCAN", "program": "our DFT code", "energy_above_hull_meV_per_atom": 59, "magnetic_order": "none"}, "notes_on_the_results": {"notes": ["VASP then ran HSE06 on three of the defect's structures and on the perfect cell, with the atoms held. Those are the states that were stable in r²SCAN or might become so, and the hybrid hasn't tested any other charge. The valence-band top is the perfect cell's highest level, moved by r²SCAN's step from its k-point to the true top, and the gap of 2.9 eV is HSE06's by our DFT code.", "As the Fermi level rises through the gap, the defect's charge goes from +2 to +1, then 0. (+2/+1) lies 2.02 eV above the valence-band top and 0.92 eV below the conduction-band bottom. (+1/0) lies 2.21 eV above the valence-band top and 0.72 eV below the conduction-band bottom. No negative state was found to be stable in the gap.", "Counting from the valence-band top, the study from r²SCAN's energies, in the same gap, has (+2/+1) at 2.07 eV; (+1/0) at 2.29 eV.", "At a charge of +2, its 3 nearest Mg (at first 2.14 Å away) move about 0.2 Å outwards, and its 3 nearest Cd (at first 2.34 Å away) move about 0.05 Å outwards. At a charge of +1, with one unpaired electron, its 3 nearest Mg (at first 2.14 Å away) move about 0.15 Å outwards, and its 3 nearest Cd (at first 2.34 Å away) move about 0.05 Å inwards. At a charge of 0, its 3 nearest Mg (at first 2.14 Å away) move about 0.15 Å outwards, and its 3 nearest Cd (at first 2.34 Å away) move about 0.15 Å inwards.", "No run was made at a negative charge, since the search stops where PBEsol shows no level of the defect's own for more electrons, so such a state isn't ruled out.", "The charge +1 is stable by only 0.09 eV, which is within this method's error, so it may not be stable at all. HSE06 often makes so wide a gap too narrow, by a few tenths of an eV or, in the widest, by over 2 eV, so levels may lie further from one edge or both than is given, and one just inside the true gap may be missed."]}, "run_times": {"this_property": ["Our DFT code, r²SCAN single point (4 atoms, 256 k-points): 2 s on 4 vCPUs (Intel Xeon 6975P-C).", "Our DFT code, HSE06 single point with band energies (4 atoms, 256 k-points, bands at 2 k-points): 16 s on 16 vCPUs (AMD EPYC).", "Our DFT code, r²SCAN single point with band energies (4 atoms, 500 k-points, bands at 4 k-points): 9 s on 4 vCPUs (Intel Xeon Platinum 8124M).", "Our DFT code, r²SCAN DFPT Γ-point phonons, permittivity and Born charges with their ground state (4 atoms, 432 k-points, further k-points of its own for the field's response): 20 s on 4 vCPUs (Intel Xeon 6975P-C).", "pydefect, finite-size charge corrections, 8 runs: 2 to 3 s each on 4 vCPUs (AMD EPYC), summing to 21 s.", "Its runs, timed or not, include those on the perfect crystal, and the semilocal search for the defect's structures."]}}